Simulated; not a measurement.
{"formula": "La2GeSi2", "space_group": "C2/m", "property": "Bader charges", "method": {"name": "r²SCAN, with Bader's analysis of the density", "program": "our DFT code", "known_error": "In our tests on over 100 crystals, our DFT code's and VASP's mean charges of an element differed by 0.01 e in the median, and by about 0.3 e at most, in perchlorates, where our DFT code's match a calculation with all the electrons."}, "notes": ["Sites are numbered by element in the order of the structure's list, and are given only where an element's atoms differ by 0.05 e or more.", "A Bader charge is not an oxidation state: in a salt it's usually smaller, and in an alloy it also counts how the atoms share the space.", "Our own script averages the atoms' charges, and gives any maximum of the density on a bond between two like atoms of a non-metal or metalloid to those atoms.", "Electrons between the atoms, as in an electride, count as an atom's unless the density has a maximum there."], "values": {"mean_charges_e": {"La": 1.36, "Ge": -0.92, "Si": -0.9}, "charges_of_unlike_sites_e": {"La1": 1.27, "La2": 1.45, "Si1": -0.74, "Si2": -1.06}, "mean_basin_volumes_Å3": {"La": 23.9, "Ge": 24.0, "Si": 24.6}}, "structure": {"cell": {"a": 11.234, "b": 4.399, "c": 10.86, "beta": 115.52}, "sites": [["La", "4i", 0.1056, 0, 0.4029], ["La", "4i", 0.2921, 0, 0.8602], ["Ge", "4i", 0.4405, 0, 0.1912], ["Si", "4i", 0.0231, 0, 0.9052], ["Si", "4i", 0.3896, 0, 0.3938]], "relaxed_in": "r²SCAN", "starting_structure": "a calculated one from the Alexandria database"}, "ground_state": {"method": "r²SCAN", "program": "our DFT code", "energy_above_hull_meV_per_atom": 80, "magnetic_order": "none"}, "run_times": {"this_property": ["Our DFT code, r²SCAN single point with Bader charges (10 atoms, 450 k-points): 15 s on 16 vCPUs (AMD EPYC)."]}}